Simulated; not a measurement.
{"series": "Loss of Ph from HfPhZ3 as a radical, in the gas", "what_changes": "the ligand Z, which stays", "about": "These values are gathered from the members' own records, and the series may have further members that aren't given here. A pair of members is compared in the methods that have both. The methods disagree on it if two put it in opposite orders, each by more than any stated margin, and it's otherwise too close to tell if one is within that margin. Signs are counted likewise. A percentage is null where the mean size is within the margin. Agreement between methods doesn't show that they're right.", "quantities": [{"quantity": "the reaction's enthalpy at 298 K, in kJ/mol", "methods_and_checks": ["Single points, in Gaussian bases, on PBE0-D3(BJ) structures, with shared vibrational and spin–orbit terms. CCSD(T) is in a triple-zeta basis, with MP2's correction to quadruple zeta. A member may never have been made. The check that follows covers only the members that are marked as within it. On 30 measured transition metals' bond enthalpies (nearly all to F, Cl or methyl, and none of them to Zr or Hf), ωB97M-V is off by a mean of 18 kJ/mol (4.8%), and passes the marks that were set beforehand."], "members": [{"member": "HfPh4 (Z = Ph)", "ωB97M-V": 386.8, "PBE0-D3(BJ)": 374.3, "r²SCAN-D4": 354.7, "ωB97M(2)": 389.6}, {"member": "HfPhCl3 (Z = Cl)", "ωB97M-V": 363.3, "PBE0-D3(BJ)": 353.4, "r²SCAN-D4": 340.6, "ωB97M(2)": 370.1, "CCSD(T)": 364.0}, {"member": "HfPh(NMe2)3 (Z = NMe2, dimethylamido)", "ωB97M-V": 388.7, "PBE0-D3(BJ)": 367.5, "r²SCAN-D4": 351.0, "ωB97M(2)": 391.2, "CCSD(T)": 383.2}, {"member": "HfPh(OMe)3 (Z = OMe, methoxo)", "ωB97M-V": 367.7, "PBE0-D3(BJ)": 349.7, "r²SCAN-D4": 334.5, "ωB97M(2)": 368.8, "CCSD(T)": 364.3}], "agreement": {"margin": 4.0, "all methods": {"on_each_member's_sign": {"agree": 4, "disagree": 0}, "on_each_pair's_order": {"agree": 4, "disagree": 1, "too_close_to_tell": 1}}, "PBE0-D3(BJ) against ωB97M-V": {"on_each_member's_sign": {"agree": 4, "disagree": 0}, "on_each_pair's_order": {"agree": 4, "disagree": 0, "too_close_to_tell": 2}, "mean_difference": -15.4, "mean_absolute_difference_as_percent_of_the_mean_size": 4.1, "mean_absolute_difference_in_changes_between_members_as_percent_of_their_mean_size": 41.3}, "r²SCAN-D4 against ωB97M-V": {"on_each_member's_sign": {"agree": 4, "disagree": 0}, "on_each_pair's_order": {"agree": 4, "disagree": 1, "too_close_to_tell": 1}, "mean_difference": -31.4, "mean_absolute_difference_as_percent_of_the_mean_size": 8.3, "mean_absolute_difference_in_changes_between_members_as_percent_of_their_mean_size": 48.4}, "ωB97M(2) against ωB97M-V": {"on_each_member's_sign": {"agree": 4, "disagree": 0}, "on_each_pair's_order": {"agree": 4, "disagree": 0, "too_close_to_tell": 2}, "mean_difference": 3.3, "mean_absolute_difference_as_percent_of_the_mean_size": 0.9, "mean_absolute_difference_in_changes_between_members_as_percent_of_their_mean_size": 18.3}, "CCSD(T) against ωB97M-V": {"on_each_member's_sign": {"agree": 3, "disagree": 0}, "on_each_pair's_order": {"agree": 2, "disagree": 0, "too_close_to_tell": 1}, "mean_difference": -2.73, "mean_absolute_difference_as_percent_of_the_mean_size": 0.9, "mean_absolute_difference_in_changes_between_members_as_percent_of_their_mean_size": 24.4}}}, {"quantity": "the length of the bond that breaks, in Å", "methods_and_checks": ["Relaxed in PBE0-D3(BJ), in the DFT code. On 33 measured gas-phase bond lengths, PBE0-D3(BJ) is off by a mean of 0.009 Å (0.5%), and passes the marks that were set beforehand."], "members": [{"member": "HfPh4 (Z = Ph)", "PBE0-D3(BJ)": 2.192}, {"member": "HfPhCl3 (Z = Cl)", "PBE0-D3(BJ)": 2.16}, {"member": "HfPh(NMe2)3 (Z = NMe2, dimethylamido)", "PBE0-D3(BJ)": 2.244}, {"member": "HfPh(OMe)3 (Z = OMe, methoxo)", "PBE0-D3(BJ)": 2.226}]}]}